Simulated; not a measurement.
{"material": "amorphous Hf₀.₉La₀.₁O₁.₉₅ on GaAs", "family": "amorphous insulators on silicon, germanium and other cubic channels", "design": {"channel": "GaAs", "host": "Hf", "guest": "La", "share": 0.1, "nitrogen": 0}, "what": "one cell of amorphous Hf₀.₉La₀.₁O₁.₉₅", "formula": "Hf32La4O70", "method": "Quenched from the melt with the learned potential PET-MAD, which also gave the vibrations, and relaxed with its cell in r²SCAN (our DFT code). The gap with vibrations is from one snapshot, so its difference from the gap at rest is noisy. A gap is at Γ. It passes over one filled level for every 20 anions, and up to as many empty ones that are spread over fewer than ten atoms. The optical permittivity is from r²SCAN in VASP.", "check_against_measurements": {"summary": "This method failed its check, against internal photoemission from one group on 12 channels and photoemission from seven groups on silicon. Between channels, a change in the insulator's conduction edge over the channel's valence edge was 0.68 eV off (root mean square), where 0.5 was allowed and predicting no change gives 0.70. A change of insulator was 0.69 eV off for electrons, against 0.64, and 0.87 for holes, against 0.92. Without silica, both were about twice as far off as predicting no change. Against internal photoemission, the conduction edges of insulators other than silica lay 0.5 eV too low on silicon, on average, and 0.5 eV too high on germanium. Barriers for holes were 0.7 eV too high on average, and Al₂O₃'s and HfO₂'s on silicon 0.9 to 2.3 eV too high. Nine of the alloy channels weren't compared, SiGe among them. The channel's gap, which the barrier for electrons subtracts, is unchecked, as are the density, the permittivity and the bonds.", "properties": {}}, "caveats": ["By our own rule, a cell is partly crystallised if its cations' strongest Bragg peak is over half a perfect crystal's. Glassy ones have 0.15 to 0.4 of it, and some lie between.", "The hybrid's gaps of these glasses can miss those of real films by about 2 eV either way. Silica's is 9.9 eV against a measured 8.9 (Afanas'ev and Stesmans, 2000)."], "quench_ps": 13.8, "partly_crystallised": false, "density_g_cm3": 7.922, "optical_permittivity_zz": 3.852, "gap_ev": {"r2scan": 4.652, "hse06": 5.762, "dielectric_dependent_pbe0": 6.611, "dielectric_dependent_pbe0_with_vibrations": 6.112}, "cations": {"Hf": {"anions_around": 6.188, "median_bond_angstrom": 2.092}, "La": {"anions_around": 6.75, "median_bond_angstrom": 2.498}}, "largest_force_left_ev_angstrom": 0.047, "structure_from_learned_potential": {"lattice_angstrom": [[11.563, 0.0, 0.0], [0.0, 11.563, 0.0], [0.0, 0.0, 11.563]], "sites_fractional": [["O", 0.6921, 0.4822, 0.4386], ["O", 0.9148, 0.1077, 0.6218], ["O", 0.5698, 0.2668, 0.278], ["O", 0.7266, 0.2377, 0.0949], ["O", 0.738, 0.4647, 0.6668], ["O", 0.2691, 0.6395, 0.7691], ["Hf", 0.8448, 0.5014, 0.8141], ["Hf", 0.9708, 0.5357, 0.0593], ["Hf", 0.7254, 0.5622, 0.2743], ["Hf", 0.0794, 0.0796, 0.9779], ["Hf", 0.0575, 0.8657, 0.4553], ["Hf", 0.3305, 0.4862, 0.791], ["Hf", 0.9143, 0.2793, 0.5915], ["O", 0.0362, 0.4877, 0.8945], ["O", 0.8876, 0.9182, 0.8216], ["O", 0.886, 0.2489, 0.4148], ["Hf", 0.8236, 0.0759, 0.4649], ["O", 0.8436, 0.405, 0.9755], ["O", 0.2487, 0.331, 0.8312], ["Hf", 0.8934, 0.2525, 0.0554], ["O", 0.4518, 0.4414, 0.6711], ["O", 0.723, 0.9859, 0.1374], ["La", 0.6293, 0.3903, 0.9972], ["Hf", 0.4116, 0.4622, 0.4918], ["O", 0.1111, 0.3397, 0.3534], ["O", 0.3977, 0.0767, 0.4801], ["O", 0.3495, 0.6047, 0.1755], ["O", 0.0706, 0.6812, 0.042], ["O", 0.5339, 0.3223, 0.4851], ["La", 0.1676, 0.7168, 0.2202], ["La", 0.9125, 0.9462, 0.1944], ["Hf", 0.7498, 0.8661, 0.6852], ["O", 0.0628, 0.9167, 0.0365], ["Hf", 0.3279, 0.2672, 0.9785], ["O", 0.3983, 0.4526, 0.9494], ["O", 0.7026, 0.9801, 0.544], ["O", 0.0902, 0.2619, 0.6357], ["O", 0.0077, 0.7988, 0.2987], ["Hf", 0.0761, 0.3489, 0.8046], ["O", 0.7185, 0.1206, 0.3337], ["O", 0.1353, 0.9765, 0.5824], ["O", 0.4293, 0.997, 0.7168], ["O", 0.1554, 0.4708, 0.6867], ["Hf", 0.1511, 0.2426, 0.206], ["O", 0.8842, 0.0835, 0.9821], ["O", 0.7366, 0.254, 0.5613], ["O", 0.8081, 0.5977, 0.1222], ["Hf", 0.3625, 0.9573, 0.3356], ["O", 0.0721, 0.7978, 0.7793], ["O", 0.9116, 0.8758, 0.591], ["Hf", 0.8256, 0.5625, 0.5423], ["O", 0.3837, 0.8329, 0.2172], ["O", 0.3064, 0.2937, 0.5209], ["Hf", 0.4195, 0.219, 0.3685], ["O", 0.8895, 0.644, 0.9157], ["O", 0.5743, 0.7379, 0.0525], ["O", 0.032, 0.2479, 0.9389], ["O", 0.9942, 0.3627, 0.1499], ["O", 0.628, 0.7105, 0.312], ["O", 0.1028, 0.7185, 0.5359], ["Hf", 0.0089, 0.9726, 0.7007], ["O", 0.119, 0.0618, 0.8109], ["O", 0.9483, 0.9969, 0.3883], ["O", 0.6875, 0.5499, 0.8849], ["O", 0.9324, 0.594, 0.686], ["O", 0.3818, 0.3934, 0.325], ["Hf", 0.5263, 0.996, 0.5773], ["Hf", 0.3999, 0.4414, 0.1626], ["Hf", 0.7505, 0.9729, 0.9464], ["Hf", 0.9896, 0.7935, 0.9331], ["O", 0.2199, 0.1488, 0.0535], ["O", 0.0144, 0.1395, 0.1539], ["Hf", 0.6056, 0.3312, 0.655], ["La", 0.2724, 0.1179, 0.6653], ["O", 0.5664, 0.5199, 0.1786], ["Hf", 0.1594, 0.3857, 0.5199], ["O", 0.8724, 0.5858, 0.3718], ["Hf", 0.1112, 0.6515, 0.6882], ["O", 0.4679, 0.2854, 0.0803], ["O", 0.0442, 0.5526, 0.2242], ["O", 0.2466, 0.3626, 0.1195], ["Hf", 0.7223, 0.6954, 0.9763], ["O", 0.4708, 0.0728, 0.2569], ["O", 0.546, 0.1646, 0.6467], ["Hf", 0.5832, 0.7424, 0.4876], ["O", 0.7427, 0.7121, 0.5614], ["O", 0.7935, 0.3964, 0.2614], ["O", 0.6838, 0.0111, 0.7778], ["O", 0.9712, 0.4358, 0.5095], ["O", 0.2535, 0.5222, 0.4867], ["O", 0.3792, 0.1542, 0.8632], ["O", 0.8379, 0.8317, 0.0278], ["Hf", 0.5396, 0.1103, 0.8198], ["O", 0.7027, 0.8039, 0.8472], ["O", 0.6035, 0.2825, 0.8238], ["O", 0.2676, 0.1583, 0.2995], ["Hf", 0.9619, 0.432, 0.3198], ["Hf", 0.4939, 0.7044, 0.1916], ["Hf", 0.6178, 0.1187, 0.1674], ["O", 0.5989, 0.0713, 0.9823], ["O", 0.5768, 0.8322, 0.6375], ["O", 0.4842, 0.8793, 0.437], ["O", 0.4783, 0.6162, 0.4832], ["O", 0.9059, 0.3444, 0.7524], ["O", 0.2066, 0.8919, 0.3642], ["Hf", 0.7003, 0.3035, 0.3853]]}, "structure_after_r2scan": {"lattice_angstrom": [[11.562, -0.05, -0.181], [-0.05, 11.748, 0.107], [-0.181, 0.107, 11.404]], "sites_fractional": [["O", 0.6896, 0.4785, 0.4365], ["O", 0.9187, 0.1037, 0.6301], ["O", 0.5767, 0.2584, 0.2809], ["O", 0.7306, 0.2327, 0.0976], ["O", 0.728, 0.4734, 0.6706], ["O", 0.2686, 0.64, 0.7766], ["Hf", 0.8389, 0.5024, 0.8137], ["Hf", 0.9702, 0.5374, 0.0586], ["Hf", 0.7193, 0.558, 0.2754], ["Hf", 0.0757, 0.0792, 0.9758], ["Hf", 0.0678, 0.867, 0.4512], ["Hf", 0.3362, 0.4913, 0.7947], ["Hf", 0.9171, 0.2716, 0.5961], ["O", 0.036, 0.4923, 0.897], ["O", 0.8856, 0.9163, 0.8193], ["O", 0.8835, 0.2308, 0.425], ["Hf", 0.8363, 0.0596, 0.4703], ["O", 0.8416, 0.4021, 0.9699], ["O", 0.2496, 0.3446, 0.8446], ["Hf", 0.8934, 0.2517, 0.0504], ["O", 0.4488, 0.4427, 0.6699], ["O", 0.7239, 0.9785, 0.1398], ["La", 0.6287, 0.3904, 0.0039], ["Hf", 0.4104, 0.4609, 0.4853], ["O", 0.1062, 0.3382, 0.3534], ["O", 0.4028, 0.0773, 0.4747], ["O", 0.3456, 0.6089, 0.1719], ["O", 0.0709, 0.6817, 0.0406], ["O", 0.5318, 0.3222, 0.4852], ["La", 0.172, 0.7224, 0.2168], ["La", 0.9162, 0.9495, 0.1921], ["Hf", 0.7481, 0.865, 0.6849], ["O", 0.0619, 0.9171, 0.0369], ["Hf", 0.3264, 0.2573, 0.9814], ["O", 0.4089, 0.4662, 0.9557], ["O", 0.7023, 0.9824, 0.5493], ["O", 0.0946, 0.264, 0.6447], ["O", 0.0131, 0.7992, 0.2968], ["Hf", 0.0772, 0.3583, 0.8073], ["O", 0.7221, 0.1103, 0.3385], ["O", 0.1379, 0.9762, 0.5834], ["O", 0.4297, 0.999, 0.7173], ["O", 0.1564, 0.4749, 0.6847], ["Hf", 0.1483, 0.2489, 0.2058], ["O", 0.8815, 0.0801, 0.9815], ["O", 0.7396, 0.2707, 0.5726], ["O", 0.806, 0.5888, 0.1218], ["Hf", 0.3694, 0.9581, 0.3295], ["O", 0.0679, 0.7967, 0.7806], ["O", 0.907, 0.8859, 0.5802], ["Hf", 0.8219, 0.561, 0.5424], ["O", 0.3866, 0.832, 0.2155], ["O", 0.3039, 0.2936, 0.5211], ["Hf", 0.423, 0.2211, 0.3629], ["O", 0.886, 0.645, 0.9141], ["O", 0.5754, 0.7406, 0.0517], ["O", 0.0297, 0.2457, 0.933], ["O", 0.9891, 0.3666, 0.1481], ["O", 0.6256, 0.7055, 0.3134], ["O", 0.1067, 0.7219, 0.5412], ["Hf", 0.0137, 0.9629, 0.7022], ["O", 0.1195, 0.0575, 0.8118], ["O", 0.9619, 0.9976, 0.3839], ["O", 0.683, 0.5501, 0.8881], ["O", 0.9324, 0.5928, 0.6846], ["O", 0.3861, 0.3925, 0.3166], ["Hf", 0.5279, 0.996, 0.5799], ["Hf", 0.3925, 0.4494, 0.1495], ["Hf", 0.7464, 0.969, 0.9476], ["Hf", 0.9847, 0.7939, 0.9354], ["O", 0.2183, 0.1447, 0.0539], ["O", 0.0144, 0.1444, 0.1519], ["Hf", 0.602, 0.333, 0.6573], ["La", 0.2714, 0.1189, 0.6595], ["O", 0.5626, 0.5211, 0.1759], ["Hf", 0.159, 0.3846, 0.5213], ["O", 0.8695, 0.5873, 0.3717], ["Hf", 0.1101, 0.6508, 0.6938], ["O", 0.4641, 0.2887, 0.0833], ["O", 0.0467, 0.5556, 0.2252], ["O", 0.2416, 0.3622, 0.1098], ["Hf", 0.7195, 0.6921, 0.9771], ["O", 0.4679, 0.0747, 0.2462], ["O", 0.5515, 0.1642, 0.6462], ["Hf", 0.5796, 0.7412, 0.4881], ["O", 0.7414, 0.7108, 0.5613], ["O", 0.7944, 0.394, 0.2686], ["O", 0.6775, 0.0076, 0.7798], ["O", 0.9671, 0.4292, 0.507], ["O", 0.2519, 0.517, 0.4767], ["O", 0.377, 0.1609, 0.8544], ["O", 0.8372, 0.8281, 0.0304], ["Hf", 0.5384, 0.112, 0.8203], ["O", 0.701, 0.8029, 0.8476], ["O", 0.6014, 0.2828, 0.8284], ["O", 0.2671, 0.1655, 0.2965], ["Hf", 0.9624, 0.439, 0.3187], ["Hf", 0.4928, 0.7049, 0.1882], ["Hf", 0.6247, 0.1125, 0.1728], ["O", 0.5989, 0.07, 0.9848], ["O", 0.5758, 0.8309, 0.6379], ["O", 0.4894, 0.882, 0.4342], ["O", 0.4741, 0.6161, 0.4809], ["O", 0.9078, 0.3545, 0.7477], ["O", 0.2137, 0.8929, 0.3618], ["Hf", 0.7067, 0.2965, 0.3908]]}, "run_times": ["r²SCAN and HSE06 on the channel's crystal in our DFT code (8 atoms): 46 s on 16 vCPUs (Intel Xeon).", "melt, quench and vibrations of the glass with PET-MAD, 6 runs (106 atoms): 1,339 to 1,938 s each on 4 vCPUs (AMD EPYC).", "r²SCAN relaxation of the glass in our DFT code, 6 runs (106 atoms): 173 to 441 s each on 16 vCPUs (AMD EPYC, Intel Xeon).", "levels of the glass in our DFT code, once with HSE06 and twice with dielectric-dependent PBE0, 6 runs (106 atoms): 516 to 2,639 s each on 16 vCPUs (AMD EPYC, Intel Xeon).", "melt and quench of the insulator on the channel with PET-MAD, 10 runs (224 atoms): 978 to 1,154 s each on 16 vCPUs (AMD EPYC, Intel Xeon).", "r²SCAN relaxation of the stack in our DFT code, 10 runs (224 atoms): 276 to 639 s each on 16 vCPUs (AMD EPYC, Intel Xeon)."]}